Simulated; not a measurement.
{"formula": "Na2BaCaBr6", "space_group": "R3", "property": "refractive index and optical absorption", "method": {"name": "r²SCAN+rVV10 by independent particles, moved to HSE06's gap, without excitons, local fields, phonons or spin–orbit coupling", "program": "dft", "known_error": "In our tests on 54 crystals with direct gaps over 1.2 eV, it missed the refractive index measured below the gap by 3% on average, while Abbe numbers were about a quarter too high, and absorption near the edge was often only half the measured."}, "notes": ["The onsets rest on HSE06's gap, which is too narrow in such halides, and leave out excitons, which lower a real edge and so take back part of that error. In our tests on five, that gap lay from 1.5 eV under the measured edge of absorption to 0.3 above it.", "The remaining notes are on the crystal's structure and ground state.", "The gap of a halide in r²SCAN+rVV10 is typically 25 to 35% too narrow, by our tests."], "caution": "Some of these results are doubtful; see the notes after them.", "values": {"refractive_index_at_long_wavelengths": 1.73, "electronic_permittivity": 2.98, "refractive_index_at_589_nm": 1.76, "refractive_index_at_589_nm_by_polarisation": {"across c": 1.76, "along c": 1.75}, "birefringence_at_long_wavelengths": 0.01, "birefringence_at_589_nm": 0.011, "abbe_number": 34, "onset_of_direct_absorption_at_1_per_μm_eV": 5.8, "onset_above_band_gap_eV": 0.07, "onset_of_direct_absorption_at_10_per_μm_eV": 6.39, "direct_absorption_at_589_nm_per_μm": 0, "efficiency_of_an_ideal_solar_cell_0.5_μm_thick_by_direct_absorption_percent": 0.0}, "structure": {"cell": {"a": 7.503, "c": 20.13}, "sites": [["Na", "3a", 0, 0, 0], ["Na", "3a", 0, 0, 0.4902], ["Ba", "3a", 0, 0, 0.2006], ["Ca", "3a", 0, 0, 0.6878], ["Br", "9b", 0.0158, 0.3478, 0.7558], ["Br", "9b", 0.0199, 0.6196, 0.2588]], "relaxed_in": "r²SCAN+rVV10", "starting_structure": "a calculated one from the Alexandria database"}, "ground_state": {"method": "r²SCAN+rVV10", "program": "dft", "energy_above_hull_meV_per_atom": 52, "magnetic_order": "none"}, "notes_on_the_results": {"notes": ["Every transition is moved up by 0.59 eV, which makes the least direct gap 5.73 eV, as in HSE06. That is also its band gap.", "The transition across r²SCAN+rVV10's least direct gap, at Γ, is allowed: its Kane energy 2|p|²/m is 2.65 eV, as a mean over polarisations (0.00 across c and 8.0 along c). Another strong transition lies only 0.09 eV higher, and isn't counted.", "Some polarisation reaches 1 per μm at 5.74 eV, and at 5.82 eV all of them do, a spread of 0.08 eV. By axis, it is first reached at 5.82 eV across c and 5.74 eV along c.", "Up to 13 eV, the mean ε₂, smoothed by 0.1 eV, has peaks of 5.1 at 7.2 eV and 3.4 at 10.7 eV.", "Spin–orbit coupling, which is left out, narrows the least direct gap by 0.15 eV, and may move the onsets by as much."]}, "run_times": {"this_property": ["HSE06 single point with band energies (10 atoms, 16 k-points, bands at 2 k-points): 17 s on 16 vCPUs (Intel Xeon).", "r²SCAN+rVV10 single point with independent-particle optics (10 atoms, 4×4×4 k-mesh, 107 bands, k·p interpolation between the k-points): 53 s on 4 vCPUs (Intel Xeon).", "r²SCAN+rVV10 single point with independent-particle optics (10 atoms, 4×4×4 k-mesh, 1 k-point for the optics, 41 empty bands): 60 s on 4 vCPUs (Intel Xeon).", "Together these used 12 vCPU-minutes."]}}